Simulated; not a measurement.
{"formula": "Ag5Al", "space_group": "P-62m", "property": "relaxed structure and formation energy", "method": {"name": "r²SCAN", "program": "dft", "known_error": "On alloys and other crystals with few anions or none in our tests, it missed measured formation enthalpies by 0.05 eV per atom and volumes by 1.5% on average. Its competing phases and elements may have used any of our builds. Put on one zero, their energies agreed within 0.13 meV per atom in nine of ten, but about one magnetic run in fifty ended in another state."}, "notes": ["A learned potential took the relaxation's first steps, and DFT finished it. No distortion of lower symmetry was looked for, except any that an order of spins or orbitals brings, so the crystal may be unstable against one.", "The hull is built from a list of measured and predicted phases of these elements, in the same method. Most of those were relaxed by a learned potential and then loosely by DFT, which in a few left the potential's cell as it was.", "In our tests the cohesive energies of 22 transition metals missed by 0.4 eV per atom on average, and a compound carries its elements' errors in proportion.", "The states at the Fermi level are averaged over about 0.1 eV.", "A label such as Ag1 counts that element's sites, in the structure's order.", "The formation energy is relative to fcc Ag and fcc Al."], "structure": {"cell": {"a": 4.968, "c": 4.726}, "sites": [["Ag", "2c", "1/3", "2/3", 0], ["Ag", "3g", 0.3259, 0, 0.5], ["Al", "1a", 0, 0, 0]], "relaxed_in": "r²SCAN", "before_relaxation": {"source": "a calculated one, made by putting other elements into a structure from the Materials Project or the Crystallography Open Database and relaxing it with the learned potential PET-OMat", "space_group": "P-62m", "cell": {"a": 5.059, "c": 4.702}, "sites": [["Ag", "2c", "1/3", "2/3", 0], ["Ag", "3g", 0.3249, 0, 0.5], ["Al", "1a", 0, 0, 0]]}}, "values": {"formation_energy_eV_per_atom": -0.028, "energy_above_hull_meV_per_atom": 24, "cohesive_energy_eV_per_atom": 3.02, "band_gap_eV": 0.0, "states_at_fermi_level_per_eV_per_atom": 0.23, "unenhanced_sommerfeld_coefficient_mJ_per_K2_per_mol_of_atoms": 0.55, "density_g_per_cm3": 9.31, "volume_Å3_per_atom": 16.84, "magnetic_order": "none", "dimensions_of_bonding": 3, "is_polar": false, "nearest_neighbours_Å": {"Ag–Ag": 2.8, "Ag–Al": 2.86}, "neighbours": {"Ag1": "9 Ag (3 at 2.87 and 6 at 2.90 Å) and 3 Al at 2.87 Å [anticuboctahedron]", "Ag2": "10 Ag (2 at 2.80 and 8 at 2.90 Å) and 2 Al at 2.86 Å [anticuboctahedron]", "Al": "12 Ag (6 at 2.86 and 6 at 2.87 Å) [anticuboctahedron]"}, "lowest_mixture_of_other_formulas": [{"formula": "Ag4Al", "space_group": "P2_13", "share_of_atoms": 0.833, "formation_energy_eV_per_atom": -0.062, "structure_is_by_analogy": true}, {"formula": "Ag", "share_of_atoms": 0.167}], "energy_above_that_mixture_meV_per_atom": 24}, "notes_on_the_results": {"notes": ["Another structure of this formula, one from Alexandria in space group Pmmn, lies 8 meV per atom above the crystal.", "No lower state came from starting with parallel or opposed spins."]}, "run_times": {"relaxation_and_ground_state": ["The learned potential PET-MAD, first guess at the structure, which DFT may not use (6 atoms): 10 s on 4 vCPUs (Intel Xeon).", "r²SCAN single point, 10 runs: from 6 s (6 atoms, 384 k-points, light settings) to 70 s (12 atoms, 192 k-points, spin-polarised, light settings) on 4 vCPUs, summing to 3.0 min.", "r²SCAN relaxation, 2 runs (6 atoms): 9 s (8×8×8 k-mesh, 6 steps) and 15 s (1,100 k-points, 5 steps) on 4 vCPUs.", "r²SCAN single point with band energies (6 atoms, 576 k-points, bands at 188 k-points): 10 s on 4 vCPUs (AMD EPYC 9R45).", "Together these used 15 vCPU-minutes."]}}